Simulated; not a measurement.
{"formula": "C10H14LiN5O3", "space_group": "P-1", "property": "band gap", "method": {"name": "HSE06, without phonons or spin–orbit coupling, but for the values that name the coupling", "program": "dft", "known_error": "In our tests on crystals of molecules or rare-gas atoms, HSE06's gap was 2 to 4.6 eV narrower than our G₀W₀'s and 3.8 narrower than one measured band gap, though 0.3 above one edge of absorption."}, "notes": ["Coordinates of k are in the reciprocal axes of the conventional cell."], "values": {"band_gap_eV": 5.05, "gap_type": "direct", "valence_top_at": "zone-boundary point k = (0, 0, 0.5)", "conduction_bottom_at": "zone-boundary point k = (0, 0, 0.5)", "least_direct_gap_eV": 5.05, "band_gap_with_spin_orbit_eV": 5.05}, "structure": {"cell": {"a": 9.163, "b": 9.127, "c": 9.356, "alpha": 106.6, "beta": 111.23, "gamma": 103.66}, "sites": [["Li", "2i", 0.0402, 0.2899, 0.467], ["C", "2i", 0.0659, 0.0298, 0.8062], ["C", "2i", 0.1561, 0.5919, 0.217], ["C", "2i", 0.1766, 0.4654, 0.2694], ["C", "2i", 0.2088, 0.9699, 0.8483], ["C", "2i", 0.2236, 0.656, 0.1247], ["C", "2i", 0.2195, 0.0696, 0.4033], ["C", "2i", 0.2714, 0.3698, 0.2412], ["C", "2i", 0.3404, 0.2191, 0.5642], ["C", "2i", 0.3454, 0.3916, 0.8095], ["C", "2i", 0.3479, 0.8343, 0.722], ["O", "2i", 0.0846, 0.1111, 0.3143], ["O", "2i", 0.2055, 0.8812, 0.6933], ["O", "2i", 0.2423, 0.2736, 0.6399], ["N", "2i", 0.0234, 0.5676, 0.3614], ["N", "2i", 0.0589, 0.6518, 0.2765], ["N", "2i", 0.0916, 0.4542, 0.3598], ["N", "2i", 0.2836, 0.7104, 0.0522], ["N", "2i", 0.3546, 0.2977, 0.2171], ["H", "2i", 0.0548, 0.0891, 0.9195], ["H", "2i", 0.0867, 0.1187, 0.7513], ["H", "2i", 0.1691, 0.9663, 0.4316], ["H", "2i", 0.1957, 0.8882, 0.9127], ["H", "2i", 0.2609, 0.4224, 0.859], ["H", "2i", 0.2837, 0.0337, 0.328], ["H", "2i", 0.3295, 0.0757, 0.9305], ["H", "2i", 0.3412, 0.7729, 0.6002], ["H", "2i", 0.3459, 0.7495, 0.7842], ["H", "2i", 0.4094, 0.3193, 0.5423], ["H", "2i", 0.4217, 0.3385, 0.883], ["H", "2i", 0.4291, 0.5033, 0.8156], ["H", "2i", 0.4321, 0.1845, 0.6472], ["H", "2i", 0.4658, 0.9437, 0.7999]], "relaxed_in": "r²SCAN+rVV10", "starting_structure": "a measured one from the Crystallography Open Database"}, "ground_state": {"method": "r²SCAN+rVV10", "program": "dft", "energy_above_hull_meV_per_atom": 320, "band_gap_eV": 3.79, "magnetic_order": "none"}, "notes_on_the_results": {"notes": ["The conduction bands are as low at the zone-boundary point k = (0.5, 0, 0), to within 0.01 eV.", "Spin–orbit coupling doesn't change the gap in r²SCAN on this structure, and so is taken not to change HSE06's.", "The remaining notes are on the crystal's structure and ground state.", "Its volume ends 6% smaller than in the measured structure from which it began. The calculation leaves out thermal and zero-point expansion."]}, "run_times": {"this_property": ["HSE06 single point with band energies (66 atoms, 8 k-points, bands at 4 k-points): 19 s on 32 vCPUs (Intel Xeon).", "r²SCAN single point, 2 runs (66 atoms): 14 s (4×4×4 k-mesh) and 17 s (18 k-points) on 16 vCPUs.", "r²SCAN single point with band energies, 2 runs (66 atoms, 18 k-points): 12 s (bands at 22 k-points) and 20 s (bands at 76 k-points) on 16 vCPUs (AMD EPYC).", "r²SCAN+SOC single point with band energies (66 atoms, 18 k-points, with a search for the band edges over many further k-points): 43 s on 16 vCPUs (Intel Xeon).", "Together these used 38 vCPU-minutes.", "Of these, the runs added for a study of the band edges with spin–orbit coupling (methods run: r²SCAN, r²SCAN+SOC) used 28 vCPU-minutes.", "A calculation may also rest on runs that weren't added for it."]}}